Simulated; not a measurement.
{"formula": "PbFeO(BO3)", "space_group": "Pnma", "property": "the elastic constants, and the bulk, shear and Young's moduli", "method": {"name": "small strains, starting from the crystal as relaxed in rev-vdW-DF2", "program": "VASP 6.6.1", "run_in": "rev-vdW-DF2", "as_run": ["VASP strained the relaxed crystal, in rev-vdW-DF2."], "in_general": "The cell is strained slightly along each independent direction, its atoms are relaxed, and the elastic constants are read from the stresses, in the ground state's own method and magnetic order. The moduli are Hill's means for a dense polycrystal at 0 K. They say how a perfect crystal gives at first, and nothing of when it yields or breaks. Our DFT code, VASP or ABINIT gives the forces and stresses, and our own scripts fit the constants to them. Outside our DFT code they also relax the atoms, and they correct VASP's stress for its cutoff."}, "notes": ["VASP strained the relaxed crystal, in rev-vdW-DF2."], "structure": {"cell": {"a": 6.592, "b": 5.936, "c": 8.792}, "sites": [["Pb", "4c", 0.0195, 0.25, 0.3491], ["Fe", "4a", 0, 0, 0], ["B", "4c", 0.2816, 0.25, 0.7622], ["O", "4c", 0.2058, 0.25, 0.9093], ["O", "4c", 0.3868, 0.25, 0.3994], ["O", "8d", 0.1782, 0.5462, 0.1896]], "relaxed_in": "rev-vdW-DF2", "starting_structure": "a measured one from the Crystallography Open Database"}, "values": {"bulk_modulus_in_GPa": null, "shear_modulus_in_GPa": null, "Young's_modulus_in_GPa": null}, "notes_on_the_results": {"notes": ["Stiffness: no result. A strained cell's calculation didn't finish."]}, "run_times": {"this_calculation": ["The learned potential PET-OMat, finite-difference Hessian to precondition DFT's relaxation, 4 runs (28 atoms): 15 to 17 s each on 4 vCPUs (AMD EPYC), summing to 63 s.", "VASP, rev-vdW-DF2 relaxation in a fixed cell for the elastic constants, 3 runs (28 atoms, 630 k-points, spin-polarised): from 3.6 h (5 steps) to 6.0 h (4 steps) on 32 vCPUs (AMD EPYC), summing to 16 h.", "VASP, rev-vdW-DF2 relaxation in a fixed cell for the elastic constants, unfinished (28 atoms, 630 k-points, spin-polarised): 10 h on 32 vCPUs (AMD EPYC).", "Together these used 816 vCPU-hours."]}}